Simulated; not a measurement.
{"formula": "MgBeTe2", "space_group": "I-42d", "property": "surface energy and band edges", "of": {"face": "(1 1 0)", "termination": "Te, with MgBe at 0.19 Å beneath it as cut"}, "method": {"name": "r²SCAN+rVV10 on a slab, with HSE06 for the band edges that are marked so", "program": "dft", "known_error": "In our tests on ten faces, ionisation energies were on average 0.4 eV off in HSE06 and 0.8 in r²SCAN, and up to 1.1 and 1.7 too low (MgO), and seven faces' affinities 0.3 and 0.4 eV off on average, and up to 0.9 and 1.2; the surface energy is untested."}, "notes": ["The cut breaks 3.9 Be–Te (2.46 Å) and 3.9 Mg–Te (2.78 Å) bonds per nm², for the two new faces together.", "The slab is bare and stoichiometric. A learned potential (PET-OMat) chose its cut and starting positions, from which r²SCAN+rVV10 relaxed it, with its middle held. A reconstruction may have been missed.", "The remaining notes are on the crystal's structure and ground state.", "The gap in r²SCAN+rVV10 is typically 20 to 30% too narrow, by our tests.", "With spin–orbit coupling a gap in r²SCAN+rVV10 is usually too narrow, so it needn't be nearer the real one than the gap without."], "values": {"surface_energy_J_per_m2": 0.5, "ionisation_energy_eV": 5.7, "electron_affinity_eV": 3.23, "ionisation_energy_hse06_eV": 5.92, "electron_affinity_hse06_eV": 3.06, "gap_at_face_eV": 2.47, "tensile_surface_stress_averaged_over_directions_N_per_m": 0.3, "outer_atoms_move_out_from_slab_middle_A": {"Te": 0.15}}, "structure": {"cell": {"a": 6.129, "c": 11.684}, "sites": [["Mg", "4a", 0, 0, 0], ["Be", "4b", 0, 0, 0.5], ["Te", "8d", 0.294, 0.25, 0.125]], "relaxed_in": "r²SCAN+rVV10", "starting_structure": "a calculated one, made by putting other elements into a structure from the Materials Project or the Crystallography Open Database and relaxing it with the learned potential PET-OMat", "slab": {"atoms": 40, "thickness_A": 21.7, "surface_cell": {"a": 7.27, "b": 7.27, "gamma": 106.9}}}, "ground_state": {"method": "r²SCAN+rVV10", "program": "dft", "energy_above_hull_meV_per_atom": 38, "magnetic_order": "none"}, "notes_on_the_results": {"notes": ["The values leave out spin–orbit coupling, which takes the crystal's gap from 2.47 to 2.21 eV, and can move both band edges."]}, "run_times": {"this_property": ["The learned potential PET-OMat, first guess at the structure, which DFT may not use (8 atoms): 8 s on 4 vCPUs (Intel Xeon).", "The learned potential PET-OMat, screening and relaxations of candidate slabs, 3 runs (at most 128 atoms): from 31 s (1 face) to 4.5 min (13 faces) on 16 vCPUs, summing to 6.2 min.", "r²SCAN+rVV10 relaxation in a fixed cell, 2 runs (cell with vacuum): 48 s (24 atoms, 9 k-points, 5 steps) and 51 s (40 atoms, 3 k-points, 4 steps) on 4 vCPUs.", "r²SCAN+rVV10 single point, 3 runs: from 8 s (8 atoms, 54 k-points) to 68 s (24 atoms, 9 k-points, cell with vacuum) on 4 vCPUs, summing to 95 s.", "r²SCAN+rVV10 single point (40 atoms, 8 k-points, cell with vacuum): 32 s on 16 vCPUs (AMD EPYC).", "r²SCAN+rVV10 relaxation in a fixed cell, 8 runs (cell with vacuum): from 28 s (40 atoms, 9 k-points, 5 steps) to 2.5 min (64 atoms, 6 k-points, 7 steps) on 16 vCPUs, summing to 10 min.", "r²SCAN+rVV10 single point, 14 runs: from 10 s (48 atoms, 2 k-points, cell with vacuum) to 5.8 min (64 atoms, 45 k-points, cell with vacuum) on 16 vCPUs, summing to 16 min.", "r²SCAN+rVV10 single point, 5 runs: from 19 s (16 atoms, 30 k-points) to 62 s (48 atoms, 2 k-points, cell with vacuum) on 4 vCPUs (Intel Xeon), summing to 3.0 min.", "r²SCAN+rVV10 single point with band energies, 5 runs (cell with vacuum): from 2.2 min (40 atoms, 9 k-points, bands at 20 k-points) to 4.4 min (64 atoms, 8 k-points, bands at 14 k-points) on 16 vCPUs (Intel Xeon), summing to 15 min.", "r²SCAN+rVV10 single point with band energies, 2 runs (8 atoms, bands at 1 k-point): 10 s (32 k-points) and 12 s (75 k-points) on 4 vCPUs (Intel Xeon).", "HSE06 single point with band energies (8 atoms, 75 k-points, bands at 2 k-points): 27 s on 16 vCPUs (Intel Xeon).", "HSE06 single point, 5 runs (cell with vacuum): from 32 s (24 atoms, 4 k-points) to 2.5 min (48 atoms, 4 k-points) on 16 vCPUs, summing to 6.0 min.", "Together these used 15 vCPU-hours.", "These runs were for 5 cuts of its faces together."]}}